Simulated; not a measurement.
{"material": "Pm-3m LaSn₃(110) on Pm-3m TiIr₃(110)", "family": "joints between two conductors", "design": {"substrate": "TiIr3", "film": "LaSn3", "fit": 1}, "method": "One abrupt interface between two stoichiometric slabs in vacuum, at 0 K, with the film strained to the substrate. Indices are on the axes of each space group's standard setting. Each crystal was relaxed beforehand in r²SCAN+rVV10 in VASP. The learned potential PET-MAD ranked its faces and endings, and with D3 chose the arrangement, and but for magnetic metals and some other magnets set the film's thinning and inner displacements and each slab's far face, which DFT holds as they are. r²SCAN+rVV10 in our DFT code (PAW, 480 eV, dipole correction) relaxed up to 6 Å on each side of the interface, and the same atoms of each slab alone, for up to three pairs of endings. The values are those of the pair with the highest work of separation less the cost of its two cuts, which is the potential's less what the bare slabs gain in DFT.", "check_against_measurements": {"summary": "The works were compared with published values for 30 pairs. The 6 pairs of solid elements, whose values rest on estimated surface energies, were 0.27 J/m² off (root mean square), but the 24 of a metal on a carbide, nitride or boride, mostly measured as liquid drops and then raised by 28% (the median by which the solid metals' calculated surface energies exceed their liquids' measured surface tensions), were 1.3 J/m² too high on average, and their differences hardly beat predicting none (1.15 against 1.26 J/m²). The work functions of 41 faces, nearly all of elements, were 0.31 eV off, and 0.11 eV too low on average. Works between other compounds, and the distance, are unchecked. About a fifth of the library was added after this comparison: most of its magnets, ordered alloys and semimetals, every crystal of over 24 atoms, and those with Pr, Nd or a noble gas.", "properties": {"work of separation": {"bar": "missed, with an error in a change of 1.18 J/m², against a bar of 0.45 and 1.44 for predicting no change", "least_change_taken_as_resolved": "1.45 J/m²"}, "contact potential": {"bar": "missed, with an error in a change of 0.41 eV, against a bar of 0.30 and 0.82 for predicting no change", "least_change_taken_as_resolved": "0.45 eV"}}}, "warnings": ["Nothing tests how far the two crystals would react in time, or whether this interface could be grown. Other faces, endings or oxygen contents can give very different values."], "caution": "Some of these results are doubtful; see the notes after them.", "substrate": {"formula": "TiIr3", "space_group": "Pm-3m", "lattice_lengths_A": [3.841, 3.841, 3.841], "face": "(110)", "cells_in_the_ending": 1, "outer_planes_before_relaxing": "Ir₂, TiIr at 1.4 Å, Ir₂ at 2.7 Å", "on_the_relaxed_bare_face": "each element's outermost atom lies at a depth of 0.0 Å for Ir and 1.2 Å for Ti", "bare_work_function_eV": 4.76}, "film": {"formula": "LaSn3", "space_group": "Pm-3m", "lattice_lengths_A": [4.781, 4.781, 4.781], "face": "(110)", "cells_in_the_ending": 1, "outer_planes_before_relaxing": "Sn, LaSn at 1.7 Å (the cut goes through a plane of Sn₂, and leaves it partly filled, with Sn)", "on_the_relaxed_bare_face": "each element's outermost atom lies at a depth of 0.0 Å for Sn and 1.6 Å for La", "note": "The lattice lengths are the unstrained crystal's, and the bare levels the strained film's.", "bare_work_function_eV": 4.16}, "fit": "2 cells of LaSn₃(110) on 3 of TiIr₃(110), with [1-10] along [1-11], in 62.6 Å² and 92 atoms; the film is strained by −1.6% and −1.6% in the plane and +1.8% along its normal", "values": {"work_of_separation_J_per_m2": 3.41, "shortest_distance_across_A": 2.59, "contact_potential_eV": -0.6}, "standard_errors": {"work_of_separation_J_per_m2": 0.04, "contact_potential_eV": 0.03, "shortest_distance_across_A": 0.01}, "definitions": {"work_of_separation_J_per_m2": "The energy to part the interface into two relaxed slabs, with the film still strained.", "shortest_distance_across_A": "The shortest distance between an atom of the substrate and one of the film.", "contact_potential_eV": "The film's work function less the substrate's, on the bare faces that join.", "standard_errors": "Rough allowances for tied endings, a field in a slab, charge in r²SCAN's bands or a semimetal's gap on the k-mesh. They aren't statistical, and leave out the method's own error."}, "search": ["the learned potential PET-MAD, with D3's dispersion, relaxed 48 placings of 6 pairs of endings, and has a work of separation of 3.56 J/m² for this one", "TiIr₃ ends, before relaxing and in one cell of its face, in Ir₂, TiIr at 1.4 Å, Ir₂ at 2.7 Å", "LaSn₃ ends, before relaxing and in one cell of its face, in Sn, LaSn at 1.7 Å (the cut goes through a plane of Sn₂, and leaves it partly filled, with Sn)"], "other_endings": ["in the same DFT with LaSn₃ ending in Sn₂, LaSn at 1.7 Å, which ranks 0.08 J/m² behind: contact potential −0.53 eV and work of separation 3.33 J/m², with a bare work function of 4.23 eV for LaSn₃ and Sn–Ir nearest across (its joined cell's furthest atom, of Sn, moved 1.03 Å)", "in the same DFT with LaSn₃ ending in LaSn, Sn₂ at 1.7 Å, which ranks 0.21 J/m² behind: contact potential −1.43 eV and work of separation 3.19 J/m², with a bare work function of 3.33 eV for LaSn₃ and Sn–Ir nearest across (its joined cell's furthest atom, of Sn, moved 2.47 Å; less sure, for a rearranged joined cell)", "another pair of endings ties with the first, in this ranking or in the potential's alone, so its values could have come first"], "bonding": "shortest distance across 2.59 Å (Sn–Ir, the film's atom first); contacts within 1.17 times their covalent radii and 0.7 Å of both atoms' shortest: Sn–Ir 24.0 per nm² at 2.59–2.91 Å, Sn–Ti 3.2 per nm² at 2.83–2.95 Å, La–Ir 6.4 per nm² at 2.97–3.24 Å", "structure": {"cell_A": [[3.841, 5.432, 0.0], [-7.682, 5.432, 0.0], [0.0, 0.0, 40.32]], "symbols": "Ti Ir Ir Ir Ti Ir Ir Ir Ti Ir Ir Ir Ti Ir Ir Ir Ti Ir Ir Ir Ti Ir Ir Ir Ti Ir Ir Ir Ti Ir Ir Ir Ti Ir Ir Ir Ti Ir Ir Ir Ti Ir Ir Ir Ti Ir Ir Ir Ti Ir Ir Ir Ti Ir Ir Ir Ti Ir Ir Ir Sn La Sn Sn Sn La Sn Sn Sn La Sn Sn Sn La Sn Sn Sn La Sn Sn Sn La Sn Sn Sn La Sn Sn Sn La Sn Sn", "substrate_atoms": 60, "positions_from_the_learned_potential_A": [[-3.84, 8.15, 7.13], [-3.84, 5.43, 7.08], [-5.76, 4.07, 8.26], [-1.92, 6.79, 8.26], [-3.84, 5.43, 9.68], [-3.84, 8.15, 9.66], [-1.92, 6.79, 11.02], [-1.92, 9.5, 11.02], [-3.84, 8.15, 12.38], [-3.84, 5.43, 12.38], [-1.92, 9.51, 13.74], [-1.92, 6.79, 13.74], [-3.85, 5.44, 15.08], [-3.84, 8.15, 15.1], [-1.93, 6.78, 16.44], [-1.92, 9.51, 16.48], [-3.85, 8.18, 17.87], [-3.83, 5.44, 17.75], [-1.95, 9.5, 19.23], [-1.8, 6.89, 19.12], [0.0, 2.72, 7.13], [-3.84, 10.86, 7.08], [1.92, 4.07, 8.26], [-5.76, 6.79, 8.26], [-0.0, 0.0, 9.68], [0.0, 2.72, 9.66], [-5.76, 6.79, 11.02], [1.92, 4.07, 11.02], [-0.0, 2.72, 12.38], [0.0, 0.0, 12.38], [1.92, 4.07, 13.74], [-5.76, 6.79, 13.74], [-7.67, 5.43, 15.14], [0.0, 2.71, 15.08], [-5.76, 6.79, 16.47], [1.93, 4.07, 16.44], [-0.01, 2.71, 17.7], [-3.85, 10.84, 17.84], [1.84, 4.1, 19.14], [-5.79, 6.8, 19.17], [-3.84, 2.72, 7.13], [0.0, 5.43, 7.08], [-1.92, 4.07, 8.26], [1.92, 6.79, 8.26], [-0.0, 5.43, 9.68], [0.0, 8.15, 9.66], [-1.92, 1.36, 11.02], [-1.92, 4.07, 11.02], [0.0, 8.15, 12.38], [-0.0, 5.43, 12.38], [-1.92, 4.07, 13.74], [1.92, 6.79, 13.74], [-0.0, 5.44, 15.11], [-3.84, 2.72, 15.08], [1.92, 6.78, 16.45], [-1.93, 4.08, 16.43], [-3.8, 2.74, 17.72], [-0.02, 5.43, 17.77], [-1.89, 4.08, 19.17], [1.87, 6.74, 19.14], [2.1, 5.44, 33.24], [-6.46, 5.55, 31.66], [-4.58, 8.21, 32.21], [0.24, 2.8, 29.97], [2.05, 5.36, 30.25], [-4.49, 8.33, 28.36], [-6.42, 5.59, 28.39], [2.22, 5.59, 26.73], [0.3, 2.87, 26.73], [-6.38, 5.59, 25.04], [-4.5, 8.36, 24.97], [0.32, 2.86, 23.48], [2.26, 5.72, 23.32], [-4.55, 8.49, 21.54], [-6.43, 5.48, 21.53], [-0.09, 2.57, 20.54], [-1.74, 8.15, 33.24], [-2.62, 2.83, 31.66], [-0.74, 5.5, 32.21], [-3.6, 5.51, 29.97], [-1.79, 8.07, 30.25], [-0.65, 5.62, 28.36], [-2.58, 2.88, 28.39], [-1.62, 8.31, 26.73], [-3.54, 5.59, 26.73], [-2.56, 2.95, 25.07], [-0.59, 5.64, 25.04], [-3.54, 5.69, 23.42], [-1.6, 8.24, 23.37], [-0.61, 5.42, 21.72], [-3.73, 2.75, 20.69], [-3.66, 5.67, 20.44]], "relaxed_positions_A": [[-3.84, 8.15, 7.13], [-3.84, 5.43, 7.08], [-5.76, 4.07, 8.26], [-1.92, 6.79, 8.26], [-3.84, 5.43, 9.68], [-3.84, 8.15, 9.66], [-1.92, 6.79, 11.02], [-1.92, 9.5, 11.02], [-3.84, 8.15, 12.38], [-3.84, 5.43, 12.38], [-1.92, 9.51, 13.74], [-1.92, 6.79, 13.74], [-3.85, 5.43, 15.08], [-3.84, 8.14, 15.11], [-1.92, 6.78, 16.44], [-1.93, 9.51, 16.47], [-3.87, 8.17, 17.87], [-3.84, 5.43, 17.75], [-1.95, 9.49, 19.22], [-1.84, 6.9, 19.12], [0.0, 2.72, 7.13], [-3.84, 10.86, 7.08], [1.92, 4.07, 8.26], [-5.76, 6.79, 8.26], [-0.0, 0.0, 9.68], [0.0, 2.72, 9.66], [-5.76, 6.79, 11.02], [1.92, 4.07, 11.02], [0.0, 2.72, 12.38], [0.0, 0.0, 12.38], [1.92, 4.07, 13.74], [-5.76, 6.79, 13.74], [-7.68, 5.43, 15.13], [0.0, 2.71, 15.08], [-5.77, 6.79, 16.46], [1.92, 4.06, 16.45], [-0.01, 2.71, 17.7], [-3.86, 10.84, 17.84], [1.86, 4.13, 19.16], [-5.76, 6.79, 19.17], [-3.84, 2.72, 7.13], [0.0, 5.43, 7.08], [-1.92, 4.07, 8.26], [1.92, 6.79, 8.26], [-0.0, 5.43, 9.68], [0.0, 8.15, 9.66], [-1.92, 1.36, 11.02], [-1.92, 4.07, 11.02], [0.0, 8.15, 12.38], [0.0, 5.43, 12.38], [-1.92, 4.07, 13.74], [1.92, 6.79, 13.74], [0.01, 5.44, 15.1], [-3.85, 2.72, 15.08], [1.92, 6.8, 16.45], [-1.92, 4.08, 16.43], [-3.79, 2.74, 17.73], [-0.02, 5.44, 17.78], [-1.87, 4.08, 19.16], [1.87, 6.72, 19.15], [2.17, 5.47, 33.36], [-6.39, 5.58, 31.78], [-4.51, 8.25, 32.32], [0.31, 2.83, 30.09], [2.12, 5.39, 30.37], [-4.42, 8.37, 28.48], [-6.36, 5.62, 28.51], [2.29, 5.62, 26.85], [0.37, 2.91, 26.85], [-6.31, 5.64, 25.12], [-4.42, 8.39, 25.07], [0.36, 2.85, 23.48], [2.25, 5.63, 23.51], [-4.52, 8.47, 21.59], [-6.44, 5.51, 21.54], [-0.08, 2.57, 20.52], [-1.67, 8.19, 33.36], [-2.55, 2.87, 31.78], [-0.67, 5.53, 32.32], [-3.53, 5.55, 30.09], [-1.72, 8.1, 30.37], [-0.58, 5.65, 28.48], [-2.51, 2.91, 28.51], [-1.56, 8.34, 26.85], [-3.48, 5.62, 26.85], [-2.48, 2.97, 25.17], [-0.57, 5.69, 25.11], [-3.45, 5.73, 23.46], [-1.55, 8.27, 23.47], [-0.58, 5.44, 21.72], [-3.73, 2.75, 20.68], [-3.67, 5.63, 20.44]], "largest_force_eV_per_A": 0.025}, "notes_on_the_results": {"warnings": ["The joined cell has rearranged, moving an atom of Sn in LaSn₃ by 1.6 Å, and another search could end elsewhere."]}, "run_times": ["structure search with the learned potential PET-MAD and D3 (92 atoms): 189 s on 16 vCPUs (Intel Xeon).", "r²SCAN+rVV10 relaxation of a slab in our DFT code, 7 runs (32 to 92 atoms): 41 to 337 s each on 16 vCPUs (AMD EPYC).", "r²SCAN+rVV10 single point of a slab in our DFT code, 7 runs (32 to 92 atoms): 30 to 326 s each on 16 vCPUs (AMD EPYC, Intel Xeon)."]}